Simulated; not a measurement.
{"series": "Guests making the same hops into vacancies of amorphous Ta₄₀W₃₅Si₂₅, in which only the guest changes", "guest": "In", "host": "amorphous Ta₄₀W₃₅Si₂₅", "what": "One In atom on a site of Ta or W, hopping into a vacancy of that site's element beside it. A real glass needn't diffuse by vacancies, which can close up, above all when it's warm.", "method": "Plane-wave PAW DFT in our DFT code, in neutral cells at the host's own lattice, with a Gaussian smearing of 0.1 eV and no vibrational terms. r²SCAN relaxed the atoms to about 0.025 eV/Å, and ran climbing-image elastic bands to 0.06, at the one k-point (¼, ¼, ¼) and without the program's default test that a top has only one unstable direction. Its energies are single points with a search for lower electronic states, on a shifted 2×2×2 mesh, with a smooth cutoff centred on 510 eV, and are extrapolated to no smearing. PBEsol and RPBE have the same structures, scaled to the host's volume in that functional, with no relaxation or search of their own, so a very low barrier can come out negative. They start from r²SCAN's state, or for a foreign guest from V to Ni afresh, with a moment on it.", "search": "The learned potential PET-MAD-S 1.6 tried 24 random vacancies, each with up to three of its nearest like atoms. 22 stayed open at both ends of a hop with a barrier, and each took its easiest such hop. r²SCAN ran 12 of them for the host's own atom, and these are among those that it confirmed. So they aren't a fair sample of all its sites, and probably favour that atom over a guest. A guest starts from that atom's band. The potential also relaxed three bowed paths for it, and r²SCAN ran the lowest that went another way, if that was about as low. Other neighbours' hops, and the vacancy's way back round the guest, weren't tried.", "definitions": "The substitution energy is that of exchanging a host atom for the guest, with both elements as reservoirs. It and the binding count from any lower state to which the host relaxed once its atom was put back (host_settled_by_eV). A vacancy's formation energy is against its own element too. The binding is positive where the guest makes the vacancy cheaper to form. The barrier is the path's top over its start. The activation over the host's own atom is the guest's barrier, less that atom's on the same hop and less the binding. An element's reference is its crystal, relaxed in each functional: body-centred tetragonal In; body-centred cubic Ta; body-centred cubic W. A rate is (kT/h) exp(−barrier/kT), with that prefactor assumed, for a guest that is already at the start. It ignores the hop back, and so is no rate of diffusion. Neighbours lie within 0.45 Å of the sum of the two covalent radii. Charges and volumes are Bader's, and are null where the program warned of unstable basins at or beside the guest, and for Be, whose charges proved erratic. Moments are Hirshfeld's, and in a host that is otherwise no magnet a small one on the cell alone may be an artefact. atoms_near lists those within 3.6 Å of the guest, by their x, y and z from it in Å. band is at the one k-point, and gives each image's distance of the guest from its start in Å, and its energy in eV. Of the other bands, an unfinished one was usually stopped as too high, so its top is no saddle, and one to no well ends under 0.05 eV below its top. band's_warnings are the program's own codes. estimated_change_at_a_relaxed_volume_eV comes from the pressures and the bulk modulus, and isn't included in any value.", "lab_check": "This sort of host hasn't been checked. In metallic glasses, changes between guests in the main method's mean activation over the host's own atom missed those in measured activation energies of diffusion by 105% of their size.", "known_errors": "Sites differ, and one guest's barriers in one host scatter by a median 60% of their mean. A missed path leaves a barrier too high. Twice as many bowed paths from another seed moved 48 barriers by a mean of 0.000 eV (0.0% of their mean size). Going from the one k-point to the mesh moved 1309 barriers of voids and vacancies by a mean of 0.05 eV (5% of their mean size), and a 3×3×3 mesh then moved 16 voids' barriers by a mean of 0.02 eV (1% of their mean size). VASP's r²SCAN, on the same structures, differed from 23 barriers by a mean of 0.005 eV (0.5% of their mean size). The test of a top's order left 13 voids' barriers unchanged, 12 of them in metallic glasses. Three more, in trial cells of nitrides, gave no comparison, as the repeat found a lower start. No larger cell was tried.", "the_host": {"cells": "3 periodic cells with no surface, chosen from four or five for a low energy and no strong Bragg peak, though so small a cell can be partly ordered or demixed. Learned potentials quenched them from the melt (NEP89, under 1 GPa, at about 4 and 60 K/ps). The learned PET-MAD-S 1.6 annealed each briefly and kept whichever of 570 or more local disturbances, swaps of unlike atoms among them, lowered it, and r²SCAN relaxed it to about zero stress. Such a glass can still settle further, and a deposited film can be more porous, less pure or crystalline.", "atoms_in_a_cell": {"Si": 25, "Ta": 40, "W": 35}, "in_r²SCAN_without_spin": {"density_g_cm3": 14.7, "one_cell's_rough_bulk_modulus_GPa": 240, "states_at_the_Fermi_level_per_eV_and_atom": 0.52, "mean_Bader_charges_e": {"Si": -0.92, "Ta": 0.78, "W": -0.23}}}, "over_the_hops": {"on_Ta_sites": {"substitution_energy_eV": {"count": 2, "mean": {"r²SCAN": 1.96, "PBEsol": 1.83, "RPBE": 2.0}, "r²SCAN's_range": [1.49, 2.42], "r²SCAN's_standard_error": 0.46, "methods'_agreement_beyond_0.05_eV": {"on_each_member's_sign": {"agree": 2, "disagree": 0}, "on_each_pair's_order": {"agree": 1, "disagree": 0}}}, "binding_to_the_vacancy_eV": null, "barrier_eV": null, "activation_over_the_host's_own_atom_eV": null}, "on_W_sites": {"substitution_energy_eV": {"count": 2, "mean": {"r²SCAN": 1.27, "PBEsol": 1.26, "RPBE": 1.44}, "r²SCAN's_range": [0.87, 1.66], "r²SCAN's_standard_error": 0.4, "methods'_agreement_beyond_0.05_eV": {"on_each_member's_sign": {"agree": 2, "disagree": 0}, "on_each_pair's_order": {"agree": 1, "disagree": 0}}}, "binding_to_the_vacancy_eV": {"count": 1, "mean": {"r²SCAN": 0.09, "PBEsol": 0.09, "RPBE": 0.07}, "methods'_agreement_beyond_0.05_eV": {"on_each_member's_sign": {"agree": 1, "disagree": 0}}}, "barrier_eV": {"count": 1, "mean": {"r²SCAN": 1.07, "PBEsol": 1.04, "RPBE": 0.94}, "methods'_agreement_beyond_0.05_eV": {"on_each_member's_sign": {"agree": 1, "disagree": 0}}}, "activation_over_the_host's_own_atom_eV": {"count": 1, "mean": {"r²SCAN": -1.79, "PBEsol": -1.79, "RPBE": -1.71}, "methods'_agreement_beyond_0.05_eV": {"on_each_member's_sign": {"agree": 1, "disagree": 0}}}}}, "hops": [{"hop": 1, "cell": 1, "between_sites_of": "Ta", "no_barrier": "The guest hardly rests at its start, as its path rises by under 0.05 eV, on the band or in the single points.", "no_binding": "The pair falls from its start with hardly any barrier, so that is no resting place.", "substitution_energy_eV": {"r²SCAN": 1.49, "PBEsol": 1.4, "RPBE": 1.62}, "barrier_of_the_host's_own_atom_eV": {"r²SCAN": 0.47, "PBEsol": 0.41, "RPBE": 0.42}, "vacancy's_formation_energy_with_no_guest_eV": {"r²SCAN": 3.08, "PBEsol": 3.1, "RPBE": 2.87}, "in_r²SCAN": {"with_no_vacancy": {"distance_from_the_site_Å": 0.3, "neighbours": {"Si": {"count": 2, "shortest_Å": 2.57, "mean_Å": 2.64}, "Ta": {"count": 5, "shortest_Å": 2.85, "mean_Å": 2.96}, "W": {"count": 4, "shortest_Å": 2.85, "mean_Å": 3.02}}, "charge_e": -0.01, "volume_Å³": 17.0, "moment_μB": 0.0}, "at_the_start": {"neighbours": {"Si": {"count": 3, "shortest_Å": 2.71, "mean_Å": 2.77}, "Ta": {"count": 4, "shortest_Å": 2.84, "mean_Å": 3.08}, "W": {"count": 3, "shortest_Å": 2.77, "mean_Å": 2.91}}, "charge_e": 0.17, "volume_Å³": 18.5, "moment_μB": 0.0, "atoms_near": "Si 2.66 0.49 -0.09; W 1.15 1.63 -1.92; Si -1.77 1.03 1.89; Si -1.30 0.99 -2.27; W -2.77 0.19 -0.36; Ta 1.73 -2.18 0.55; Ta -1.84 -1.96 1.09; W 1.65 2.64 0.53; Si 0.29 -1.54 2.76; Ta -1.13 2.97 -0.33; Si -0.33 -3.26 -0.72; Ta 2.29 0.27 2.47"}}}, {"hop": 2, "cell": 1, "between_sites_of": "W", "no_barrier": "From both sites the guest relaxed to within 1 Å of one place, so it makes no hop between them.", "no_binding": "The guest's places with and without the vacancy are 2.2 Å apart, so the difference between two sites would count as binding.", "doubts": ["At the start, the guest lies over 1 Å from its place in the hop of the host's own atom."], "substitution_energy_eV": {"r²SCAN": 1.66, "PBEsol": 1.61, "RPBE": 1.78}, "barrier_of_the_host's_own_atom_eV": {"r²SCAN": 0.33, "PBEsol": 0.24, "RPBE": 0.26}, "vacancy's_formation_energy_with_no_guest_eV": {"r²SCAN": 2.27, "PBEsol": 2.39, "RPBE": 2.11}, "in_r²SCAN": {"with_no_vacancy": {"distance_from_the_site_Å": 0.1, "neighbours": {"Si": {"count": 3, "shortest_Å": 2.45, "mean_Å": 2.7}, "Ta": {"count": 6, "shortest_Å": 2.74, "mean_Å": 3.07}, "W": {"count": 4, "shortest_Å": 2.75, "mean_Å": 3.09}}, "charge_e": 0.01, "volume_Å³": 17.0, "moment_μB": 0.0}, "at_the_start": {"neighbours": {"Si": {"count": 1, "shortest_Å": 2.98, "mean_Å": 2.98}, "Ta": {"count": 6, "shortest_Å": 2.86, "mean_Å": 3.06}, "W": {"count": 3, "shortest_Å": 2.83, "mean_Å": 2.85}}, "charge_e": -0.12, "volume_Å³": 19.2, "moment_μB": 0.0, "atoms_near": "W 1.99 1.90 0.70; W 1.83 -0.12 -2.17; Ta -0.32 1.61 2.34; Ta -1.02 -0.75 -2.59; W -1.29 -0.97 2.39; Si -0.92 -2.81 0.36; Ta -2.78 -1.16 -0.23; Ta 1.70 -2.58 -0.33; Ta 1.97 -0.40 2.40; Si -2.27 1.59 -1.49; Ta 0.22 2.44 -2.32; Si -0.11 3.47 0.20"}}}, {"hop": 3, "cell": 2, "between_sites_of": "W", "barrier_eV": {"r²SCAN": 1.07, "PBEsol": 1.04, "RPBE": 0.94}, "end_over_start_eV": {"r²SCAN": 0.77, "PBEsol": 0.8, "RPBE": 0.71}, "substitution_energy_eV": {"r²SCAN": 0.87, "PBEsol": 0.9, "RPBE": 1.1}, "binding_to_the_vacancy_eV": {"r²SCAN": 0.09, "PBEsol": 0.09, "RPBE": 0.07}, "activation_over_the_host's_own_atom_eV": {"r²SCAN": -1.79, "PBEsol": -1.79, "RPBE": -1.71}, "barrier_of_the_host's_own_atom_eV": {"r²SCAN": 2.77, "PBEsol": 2.74, "RPBE": 2.59}, "vacancy's_formation_energy_with_no_guest_eV": {"r²SCAN": 1.08, "PBEsol": 1.14, "RPBE": 1.03}, "log10_of_the_hop's_rate_per_s": {"100 °C": {"r²SCAN": -1.6, "PBEsol": -1.1, "RPBE": 0.1, "spread": 1.7}, "400 °C": {"r²SCAN": 5.1, "PBEsol": 5.4, "RPBE": 6.1, "spread": 1.0}}, "in_r²SCAN": {"with_no_vacancy": {"distance_from_the_site_Å": 0.1, "neighbours": {"Si": {"count": 2, "shortest_Å": 2.72, "mean_Å": 2.82}, "Ta": {"count": 6, "shortest_Å": 2.73, "mean_Å": 2.95}, "W": {"count": 4, "shortest_Å": 2.73, "mean_Å": 2.87}}, "charge_e": -0.19, "volume_Å³": 17.1, "moment_μB": 0.0}, "at_the_start": {"neighbours": {"Si": {"count": 2, "shortest_Å": 2.61, "mean_Å": 2.75}, "Ta": {"count": 6, "shortest_Å": 2.75, "mean_Å": 2.93}, "W": {"count": 3, "shortest_Å": 2.73, "mean_Å": 2.84}}, "charge_e": -0.33, "volume_Å³": 18.2, "moment_μB": 0.0, "atoms_near": "Si -0.71 -2.51 0.07; W 1.91 0.72 1.82; Ta -1.63 0.25 -2.20; W -1.90 2.07 0.34; Ta -2.49 -0.85 1.17; Si 2.79 0.46 -0.63; Ta 2.06 -2.02 0.44; Ta 1.33 -0.07 -2.65; W -0.62 1.00 2.72; Ta 0.56 2.63 -1.29; Ta 0.04 -1.83 2.51; Si 0.45 2.94 1.28"}, "at_the_top": {"neighbours": {"Si": {"count": 2, "shortest_Å": 2.76, "mean_Å": 2.8}, "Ta": {"count": 6, "shortest_Å": 2.77, "mean_Å": 2.92}, "W": {"count": 1, "shortest_Å": 2.84, "mean_Å": 2.84}}, "charge_e": -0.3, "volume_Å³": 20.1, "moment_μB": 0.0, "atoms_near": "Si -1.35 -1.96 -1.39; Ta 1.49 2.11 -1.01; Ta -1.49 2.35 -0.25; W 2.44 -0.65 -1.32; Si -1.12 -0.87 2.47; Ta 1.01 -2.65 0.42; Ta -2.79 -0.71 0.48; Ta 2.17 -0.07 2.11; Ta -0.24 1.17 -2.89; Si -2.55 0.48 -2.00; Si -1.55 -2.85 1.29; W 0.68 -2.06 -2.84"}, "moving_most_across_the_top": "Si, 2.8 Å from the guest", "at_the_end": {"neighbours": {"Si": {"count": 2, "shortest_Å": 2.57, "mean_Å": 2.61}, "Ta": {"count": 6, "shortest_Å": 2.75, "mean_Å": 2.91}, "W": {"count": 2, "shortest_Å": 2.74, "mean_Å": 3.01}}, "charge_e": -0.37, "volume_Å³": 19.0, "moment_μB": 0.0}, "jump_Å": 2.86, "neighbours_left_behind": 7, "other_atoms_that_moved_over_1_Å": [], "band": [[0.0, 0.0], [0.3, 0.49], [0.6, 0.58], [0.6, 0.59], [0.6, 0.56], [1.2, 0.66], [1.5, 0.7], [2.3, 0.75], [2.6, 1.02], [2.9, 0.73]], "moved_with_spin": false, "rise_in_the_cell's_pressure_from_start_to_top_GPa": 0.55, "estimated_change_at_a_relaxed_volume_eV": {"barrier": 0.02}}}, {"hop": 4, "cell": 3, "between_sites_of": "Ta", "no_barrier": "From both sites the guest relaxed to within 1 Å of one place, so it makes no hop between them.", "no_binding": "The guest's places with and without the vacancy are 2.0 Å apart, so the difference between two sites would count as binding.", "doubts": ["At the start, the guest lies over 1 Å from its place in the hop of the host's own atom."], "substitution_energy_eV": {"r²SCAN": 2.42, "PBEsol": 2.26, "RPBE": 2.39}, "barrier_of_the_host's_own_atom_eV": {"r²SCAN": 1.41, "PBEsol": 1.34, "RPBE": 1.25}, "vacancy's_formation_energy_with_no_guest_eV": {"r²SCAN": 2.66, "PBEsol": 2.61, "RPBE": 2.42}, "in_r²SCAN": {"with_no_vacancy": {"distance_from_the_site_Å": 0.1, "neighbours": {"Si": {"count": 4, "shortest_Å": 2.72, "mean_Å": 2.75}, "Ta": {"count": 5, "shortest_Å": 2.74, "mean_Å": 3.1}, "W": {"count": 5, "shortest_Å": 2.86, "mean_Å": 3.01}}, "charge_e": 0.27, "volume_Å³": 15.4, "moment_μB": 0.0}, "at_the_start": {"neighbours": {"Si": {"count": 2, "shortest_Å": 2.56, "mean_Å": 2.6}, "Ta": {"count": 1, "shortest_Å": 3.05, "mean_Å": 3.05}, "W": {"count": 8, "shortest_Å": 2.79, "mean_Å": 3.1}}, "charge_e": 0.32, "volume_Å³": 17.7, "moment_μB": 0.0, "atoms_near": "Si -0.25 0.93 2.37; Si -1.20 -2.36 -0.06; W -1.14 -0.83 -2.40; W 2.06 1.88 -0.51; W 1.41 0.18 -2.54; Ta -0.69 2.18 -2.01; W 1.30 -2.34 -1.48; W -0.31 2.96 0.73; W -1.08 -1.66 2.51; Si 2.90 0.22 1.49; W 1.11 -3.16 0.93; W 3.35 -0.60 -0.74; W 1.38 -0.98 3.15"}}}], "run_times": ["r²SCAN relaxations and elastic bands in our DFT code, for a hop into a vacancy, 6 runs (99 atoms): 19 to 46 s each on one H100.", "searches for lower electronic states, and single points in r²SCAN, PBEsol and RPBE, in our DFT code, 6 runs (99 to 100 atoms): 38 to 137 s each on one H200.", "a search for paths on the learned potential PET-MAD-S 1.6, 4 runs (99 atoms): 68 to 782 s each on 4 vCPUs (AMD EPYC, Intel Xeon).", "searches for lower electronic states, and single points in r²SCAN, PBEsol and RPBE, in our DFT code, 9 runs (99 to 100 atoms): 42 to 139 s each on one H100.", "r²SCAN relaxations in our DFT code, of a guest on the host's site, 4 runs (100 atoms): 180 to 288 s each on 8 vCPUs (AMD EPYC 9755).", "r²SCAN relaxations and elastic bands in our DFT code, for a hop into a vacancy, 2 runs (99 atoms): 36 to 38 s each on one H200.", "r²SCAN relaxation of an element's crystal in our DFT code, 3 runs (1 atoms): 9 to 19 s each on 8 vCPUs (AMD EPYC).", "PBEsol relaxation of an element's crystal in our DFT code, 3 runs (1 atoms): 7 to 16 s each on 8 vCPUs (AMD EPYC).", "RPBE relaxation of an element's crystal in our DFT code, 3 runs (1 atoms): 8 to 20 s each on 8 vCPUs (AMD EPYC)."]}